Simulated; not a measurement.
{"formula": "Ba2PtInO6", "space_group": "R-3m", "property": "magnetic moments under pressure", "method": {"name": "r²SCAN, from cells of slightly less and more volume with the shape and atoms relaxed, at 0 K", "program": "dft", "known_error": "In our tests of r²SCAN on three strongly magnetic metals, the net moment's fall with pressure was within 12% of the measured one in two of them, but three times too small in YFe₂, and in 29 crystals whose d ln m/d ln V was 1 or more, another meta-GGA found no magnetic order in half, and typically differed by a factor of two in the rest."}, "notes": ["The values leave out spin–orbit coupling.", "The remaining notes are on the crystal's structure and ground state.", "Without a U, r²SCAN can turn an insulating oxide or halide with moments into a metal.", "The magnetic orders were compared without spin–orbit coupling, which is strong on Pt, and can change which is lowest.", "r²SCAN can give a metal moments that are too large, or that the real one lacks, and can choose the wrong order."], "caution": "Some of these results are doubtful; see the notes after them.", "structure": {"cell": {"a": 5.875, "c": 29.692}, "sites": [["Ba", "6c", 0, 0, 0.1313], ["Ba", "6c", 0, 0, 0.2854], ["Pt", "3a", 0, 0, 0], ["Pt", "3b", 0, 0, 0.5], ["In", "6c", 0, 0, 0.4074], ["O", "18h", 0.156, 0.844, 0.4587], ["O", "18h", 0.1573, 0.8427, 0.0384]], "relaxed_in": "r²SCAN", "starting_structure": "a calculated one from the Alexandria database"}, "values": {"log_moment_slope_with_log_volume": 0.08, "hydrostatic_bulk_modulus_GPa": 116}, "ground_state": {"method": "r²SCAN", "program": "dft", "energy_above_hull_meV_per_atom": 35, "magnetic_order": "ferromagnetic"}, "notes_on_the_results": {"notes": ["With 2% less and more volume (steps of 0.02 in ln V), and the shape and atoms relaxed, in the same magnetic order, the pressure changes by +2.43 and −2.21 GPa, which is a bulk modulus of 116 GPa. Each 1% of volume changes a by 0.34% and c by 0.32%.", "The integral of the spin density's size, which is 0.11 μB per atom, changes by −0.16% when squeezed and by +0.17% when stretched, so d ln m/d ln V is 0.08. The net moment doesn't change.", "Its elastic constants didn't settle whether the structure is mechanically stable, and these results are for it with its symmetry kept.", "The remaining notes are on the crystal's structure and ground state.", "The Pt ions lie on a symmetry axis and, by a rough count from the net moment, may have their d level partly filled. Uniform strains that split it led to no clearly lower state, but no run started from a Jahn–Teller distortion that alternates from ion to ion. So r²SCAN could have missed a gap that needs such a distortion, or an order of the orbitals or charges.", "Spin–orbit coupling takes the ground state's density of states at the Fermi level from 0.48 to 0.33 per eV per atom.", "Spin–orbit coupling takes the ground state's largest spin moment from 0.39 to 0.26 μB."]}, "run_times": {"this_property": ["r²SCAN relaxation in a fixed cell, 5 runs (20 atoms, 338 k-points, spin-polarised): from 37 s (4 steps) to 1.7 min (5 steps) on 16 vCPUs, summing to 5.0 min."]}}